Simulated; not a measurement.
{"formula": "ZrO2", "space_group": "Pca2_1", "property": "point defect", "of": {"defect": "Sc on Zr's site"}, "method": {"name": "r²SCAN supercell at one k-point, searched from several starting structures in PBEsol, relaxed in VASP, given its energies by single points in our DFT code, corrected for its size, and set against HSE06's band edges, with VASP's changes of energy in a larger supercell of 192 atoms", "program": "VASP 6.6.1 for the supercells' structures, with our DFT code for their energies, our DFT code for the band edges and the permittivity, and pydefect 0.10.1 for the correction", "known_error": "Twenty-four acceptors' levels were 0.26 eV from measured ones on average, and mostly too deep; formation energies were 0.5 eV off for Schottky and Frenkel pairs, nearly all in halides, and a like calculation of neutral oxygen vacancies was 0.8 eV off; those tests had no larger supercell, with which 21 acceptors' error fell from 0.22 to 0.16 eV. All those tests but the oxygen vacancies' had VASP's energies for the supercells, and not our DFT code's. The cells weren't relaxed again in our DFT code, which would usually change the energies only slightly."}, "notes": ["Charges from +1 to −1 were calculated, in a supercell of 96 atoms whose images lie 10.6 Å apart. There, at one mean-value k-point, away from Γ, VASP relaxed 25 defect structures with PBEsol, and then, with r²SCAN, the best at each charge that the defect held. A relaxation stops, often at its first step in the second functional, once it is predicted to gain under 4 meV more in the first or 8 meV in the second, and that gain is counted. One that runs out of steps may have up to 50 meV left. The size correction (after Kumagai and Oba) uses a static permittivity of 22 to 28 by axis.", "Where Sc has a partly filled d or f shell, its levels are less sure, since r²SCAN misplaces such a shell.", "This Sc has no valence electron left to give once the defect's charge is −1, so at +1 the further holes are on the host's atoms, some of which may have formed a new bond. Only the nearest neighbours are listed, so longer bonds may be left out. HSE06 often makes so wide a gap too narrow, by a few tenths of an eV or, in the widest, by over 2 eV, so levels may lie further from one edge or both than is given, and one just inside the true gap may be missed. The edges' error also passes into the formation energies of charged states, and of those with a shallow or localised carrier.", "The remaining notes are on the crystal's structure and ground state.", "The gap in r²SCAN is typically 20 to 30% too narrow, by our tests."], "caution": "Some of these results are doubtful; see the notes after them.", "structure": {"cell": {"a": 5.287, "b": 5.073, "c": 5.098}, "sites": [["Zr", "4a", 0.0306, 0.2336, 0], ["O", "4a", 0.1342, 0.4323, 0.3582], ["O", "4a", 0.2294, 0.9637, 0.7512]], "relaxed_in": "r²SCAN", "starting_structure": "a calculated one from the Materials Project"}, "values": {"host_band_gap_eV": 5.5, "stable_charges": [1, -1], "further_charges_may_be_stable": true, "transition_levels": [{"charges": "+1/-1", "above_valence_band_eV": 0.98, "below_conduction_band_eV": 4.52}], "formation_energy_with_fermi_level_at_valence_band_top_eV": {"+1": 0.61, "-1": 2.56}, "formation_energy_with_fermi_level_in_mid_gap_eV": -0.18, "growth_for_these_energies": {"favours_the_defect": "most", "chemical_potentials_from_elements_at_0_K_eV": {"Sc": -7.99, "Zr": -8.98}, "in_equilibrium_with": ["O₂ gas at 1000 K and 1 bar", "solid Sc₂O₃ from the Materials Project"]}}, "ground_state": {"method": "r²SCAN", "program": "our DFT code", "energy_above_hull_meV_per_atom": 17, "magnetic_order": "none"}, "notes_on_the_results": {"notes": ["Aligned by the mean electrostatic potential, HSE06's valence-band top lies 0.73 eV below r²SCAN's, and its conduction-band bottom 0.38 eV above r²SCAN's, whose gap is 4.39 eV with the supercell's settings. Unless it is said below, a deep level stays put while those edges move, so its depth changes by that edge's shift.", "The formation energies and levels are from single points in our DFT code with r²SCAN, at the same k-point, on the structures that VASP relaxed: the perfect cell's and the defect's at charges of +1, 0 and −1, and also as the trapped hole distorts it. The elements' energies are our DFT code's too, as the chemical potentials are. The structures, the spins, the orbitals that decide which states count, the changes in the larger supercell and the relaxation that follows a capture are VASP's. So are r²SCAN's own gap and band edges above.", "With r²SCAN, VASP also relaxed the states that are stable or nearly so in a larger supercell, of 192 atoms whose images lie 14.4 Å apart, and corrected them likewise. That changed their energies by −0.02 eV at +1, −0.06 eV at 0, +0.01 eV at 0 with the hole trapped and +0.01 eV at −1. The results include those changes, while the structures, the relaxation that follows a capture and any other state's energy are the first cell's. Counting from the valence-band top, the first cell alone gave (+1/−1) at 0.96 eV.", "The level (+1/−1) takes more than one electron at once, but there the charge 0 lies 0.09 eV higher with its hole self-trapped (and its self-interaction taken out), so near that a negative U isn't shown.", "At a charge of −1, it has 7 O at 2.06 to 2.34 Å, where Zr had 7 O at 2.04 to 2.27 Å. At a charge of +1, it has 7 O at 2.01 to 2.27 Å, where Zr had 7 O at 2.04 to 2.27 Å, and lies 0.3 Å off the site, and one O atom has moved 0.9 Å off its site.", "The following capture's numbers are only for information, and aren't settled, since one of its two states is never stable. At a charge of 0 the defect can capture an electron from the conduction-band bottom, which frees 4.61 eV. The atoms then move, by 2.0 amu^½ Å in mass-weighted distance, and give 1.03 eV to phonons, so the emission peaks at 3.58 eV. Of that relaxation, 0.30 eV is the correction for the cell's size, mostly for the ions' polarisation beyond it. The motion and its forces are only those within the cell. By the forces that set off that motion, the phonons' mean energy is 54 meV, and so the Huang–Rhys factor is 19. That makes the band 0.56 eV wide at half its height in the cold, and 0.63 eV at 300 K. The two states' parabolas cross 3.1 eV up, which is the classical barrier to capture without light. Any error in HSE06's gap passes into these energies. This capture is at the level (0/−1), 0.88 eV above the valence-band top and 4.61 eV below the conduction-band bottom. That isn't among the levels above, since the state at a charge of 0 misses being stable by 0.09 eV where it comes nearest. In that state the hole traps itself. 69% of its orbital is on one O, with 9% on another O nearby. The first O's bond to Sc, of 2.06 Å, lengthens by 0.08 Å, and its 2 bonds to Zr, of 2.12 Å, lengthen by 0.14 Å.", "With the Fermi level at the valence-band top, the formation energy is 1.68 eV at a charge of 0. By these runs that charge is never stable.", "O₂ is taken as no richer than at 1000 K and 1 bar, and all else is at 0 K. With the Fermi level less than 2.93 eV below the conduction-band bottom its energy is below zero, so it would form until it had pushed the Fermi level back.", "The remaining notes are on the crystal's structure and ground state.", "The crystal lies 17 meV per atom above another structure of this formula, a measured one (COD 2300296) in space group P2_1/c."]}, "run_times": {"this_property": ["Our DFT code, r²SCAN single point, 6 runs: from 4 s (12 atoms, 72 k-points) to 71 s (96 atoms, 1 k-point, spin-polarised) on 4 vCPUs, summing to 3.5 min.", "Our DFT code, HSE06 single point with band energies (12 atoms, 36 k-points, bands at 8 k-points): 55 s on 16 vCPUs (Intel Xeon).", "Our DFT code, r²SCAN single point with band energies, 2 runs (12 atoms, 128 k-points): 6 s (bands at 4 k-points) and 25 s (bands at 18 k-points) on 4 vCPUs.", "Our DFT code, r²SCAN DFPT Γ-point phonons, permittivity and Born charges with their ground state (12 atoms, 72 k-points, further k-points of its own for the field's response): 13 s on 16 vCPUs (AMD EPYC).", "pydefect, finite-size charge corrections, 37 runs: 2 to 6 s each on 4 vCPUs (AMD EPYC), summing to 97 s.", "Its runs, timed or not, include those on the perfect crystal, and any on an element, but not those behind its hull of competing phases."]}}